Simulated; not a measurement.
{"material": "amorphous Hf₂Si₂O₅N₂", "defect": "interstitial F", "method": "These results are calculated by density functional theory, in the hybrid HSE06 unless a key names another functional. The film is modelled by 6 periodic cells, with no surface, which were chosen from 12 for a low energy, a wide gap and few dangling bonds. First the learned potential PET-MAD-S 1.6 quenched them from the melt at about 70 K/ps, with springs to keep hot anions from pairing. r²SCAN then aged each by keeping whichever of over 100 local disturbances lowered it, and r²SCAN+rVV10 relaxed it to zero stress. Plain r²SCAN then relaxed its atoms once more. Each site is a random hollow of a cell. The film only relaxes about the defect, and isn't melted or annealed with it, so an impurity that was there during growth may be bonded otherwise. The search can move the defect by a bond or more, and to another place at each charge. Our plane-wave PAW DFT code relaxed each charge at fixed volume and spin, first in r²SCAN (500 eV) from distorted starts and from the neighbouring charges' structures, and then in HSE06 (450 eV) from the best of those, at Γ. Spin–orbit coupling and zero-point motion are left out. Charged cells have Kumagai and Oba's correction, and vertical levels that of Gake et al., both in our own code, with the film's dielectric constants from perturbation theory in r²SCAN, at Γ in one to three of its cells.", "known_error": "In our tests, mostly on vacancies, H and main-group guests in oxides and nitrides, a site's thermodynamic level in HSE06 moved by 0.05 eV in VASP at the same structures (root mean square), by 0.2 in a cell four times as large, and by 0.2 with 60% more starts, which moved a mean of six sites by 0.1. Most hardly moved, and a few by 1 eV or more. Those starts moved HSE06's vertical levels by 0.4 eV, and formation energies in both HSE06 and r²SCAN by 0.2, apart from two sites in Si₃N₄. Where we compared them, HSE06's gaps of such cells lay from about 1.5 eV under measured ones (SiO₂ and AlN) to about 1 over (Nb₂O₅), so whether a level near an edge is in a real film's gap isn't settled.", "check_against_measurements": "We found no measured level of an identified defect in an amorphous nitride. In HSE06, eleven vertical levels in amorphous oxides were 0.9 eV from measured absorption, photoemission and detrapping energies (root mean square), which misses our bar of 0.6, though an absorption also has the attraction that these leave out. The error in a change was 1.2 eV, against 2.1 for predicting none. HSE06's thermodynamic levels in two silicate glasses failed against redox potentials in melts: under 80% of pairs were in order, and changes were worse than predicting none. A melt compensates each charge and these cells don't, and the errors follow the defect's charge, by about 1 eV for each unit.", "definitions": "A level is the Fermi level at which two relaxed charges are equal in energy, whatever barrier lies between them. A vertical level keeps the atoms of its first charge, and has no attraction between electron and hole. Each method's edges are its own highest filled and lowest empty levels of the same cell with nothing added. They can be tail states, and they and the film's own traps can lie on the miscoordinated atoms that a fast quench leaves. U is the level at which a charge gains an electron less that at which it loses one. It is given only at sites where every carrier is on or beside the defect, so its mean needn't be the difference of the mean levels. A carrier counts as spread if under about half of it lies in a sphere of 15 atoms' volume. So small a cell can't hold a shallow, hydrogen-like state. A state with no unpaired electron is spin-restricted. Each method has its own state of each charge, which is the lowest that it found, except that one with a spread carrier has to be 0.7 eV lower to count, and one with a carrier trapped elsewhere 0.5 eV. Charges that weren't tried can be lower, as the film itself can trap further carriers. A bond is any contact within 0.45 Å of the covalent radii's sum that no third atom bridges at over 80°. Formation energies have the Fermi level at the method's own valence edge, and exchange atoms with F₂ molecules. They leave out what the glass itself gained, where undoing the defect shows a gain. An atom's spin or share is that in its Voronoi cell.", "charges_tried": ["0", "−1"], "site": "3 of 6", "place_angstrom": [1.24, 10.48, 10.4], "the_host_cells_atoms_by_number_of_bonds_in_r2scan": {"Hf": {"5": 3, "6": 10, "7": 6, "8": 1}, "N": {"3": 8, "4": 12}, "O": {"2": 19, "3": 29, "4": 2}, "Si": {"4": 20}}, "structure_before_relaxing_made_from_the_r2scan_host": {"lattice_angstrom": [[11.173, -0.176, -0.069], [-0.179, 10.905, -0.076], [-0.07, -0.076, 11.481]], "positions_angstrom": {"Hf1": [9.82, 8.28, 0.69], "Hf2": [6.39, 10.63, 3.7], "Hf3": [3.21, 0.43, 2.74], "Hf4": [1.34, 8.07, 3.59], "Hf5": [1.79, 8.19, 10.33], "Hf6": [5.56, 7.29, 6.98], "Hf7": [5.02, 3.92, 2.46], "Hf8": [0.6, 6.17, 7.95], "Hf9": [10.5, 5.46, 2.31], "Hf10": [8.42, 5.91, 7.16], "Hf11": [3.77, 10.14, 5.66], "Hf12": [1.84, 3.45, 2.27], "Hf13": [9.34, 8.34, 8.86], "Hf14": [0.58, 10.73, 4.97], "Hf15": [7.4, 6.37, 3.82], "Hf16": [4.96, 10.08, 8.61], "Hf17": [9.96, 3.58, 8.81], "Hf18": [3.8, 6.68, 1.12], "Hf19": [6.39, 7.44, 10.22], "Hf20": [0.14, 4.32, 5.33], "N21": [3.0, 10.17, 9.88], "N22": [1.26, 10.11, 2.89], "N23": [10.41, 0.23, 6.31], "N24": [4.33, 10.01, 3.67], "N25": [6.77, 5.69, 5.77], "N26": [5.77, 7.52, 0.62], "N27": [3.21, 7.57, 2.92], "N28": [-0.15, 3.75, 3.24], "N29": [8.05, 8.77, 10.76], "N30": [10.16, 4.67, 6.95], "N31": [0.41, 4.94, 9.56], "N32": [5.6, 9.84, 10.6], "N33": [5.9, 3.23, 7.0], "N34": [0.13, 6.4, 4.53], "N35": [2.65, 0.86, 4.87], "N36": [6.21, 8.26, 3.45], "N37": [6.58, 3.26, 1.05], "N38": [10.32, 7.41, 7.2], "N39": [2.17, 6.42, 11.23], "N40": [5.38, 3.5, 9.83], "O41": [4.33, 7.89, 5.35], "O42": [5.39, 3.59, 4.41], "O43": [4.85, 5.0, 0.46], "O44": [5.8, 5.7, 2.91], "O45": [6.05, 0.85, 8.27], "O46": [3.55, 0.02, 7.58], "O47": [10.53, 1.79, 8.65], "O48": [4.35, 5.33, 6.32], "O49": [3.27, 4.53, 8.61], "O50": [7.12, 5.39, 10.91], "O51": [9.33, 2.32, 4.76], "O52": [8.28, 7.71, 2.04], "O53": [7.72, 0.86, 0.13], "O54": [3.26, 2.95, 6.56], "O55": [5.73, 0.74, 5.55], "O56": [3.17, 4.92, 2.18], "O57": [9.19, 3.77, 10.67], "O58": [1.89, 7.54, 8.53], "O59": [3.61, 2.39, 2.49], "O60": [2.57, 3.73, 10.94], "O61": [8.31, -0.14, 4.65], "O62": [9.6, 10.22, 8.66], "O63": [3.36, 8.66, 0.29], "O64": [2.17, 3.65, 4.31], "O65": [8.97, 2.17, 2.0], "O66": [6.62, 1.28, 2.65], "O67": [8.96, 6.23, 9.4], "O68": [0.69, 4.64, 0.92], "O69": [8.75, 5.17, 3.04], "O70": [10.76, 0.79, 3.36], "O71": [9.62, 6.13, 0.47], "O72": [10.89, 8.16, 10.39], "O73": [1.35, 1.44, 1.63], "O74": [0.79, 2.49, 5.97], "O75": [1.96, 9.22, 5.37], "O76": [1.73, 5.15, 6.59], "O77": [4.94, 7.91, 8.85], "O78": [6.12, 5.7, 8.39], "O79": [7.99, 1.48, 6.75], "O80": [5.44, 9.36, 6.83], "O81": [8.77, 7.02, 5.28], "O82": [7.54, 7.78, 7.85], "O83": [10.33, 10.18, 1.06], "O84": [6.92, 9.84, 1.54], "O85": [10.72, 8.76, 4.64], "O86": [3.07, 1.92, 9.27], "O87": [7.95, 4.03, 8.35], "O88": [1.12, 0.15, 8.35], "O89": [0.06, 7.61, 2.02], "O90": [4.17, 0.23, 1.01], "Si91": [2.61, 0.43, 8.86], "Si92": [5.66, 4.38, 5.75], "Si93": [6.31, 4.06, 8.46], "Si94": [2.3, 2.42, 5.38], "Si95": [6.02, 4.16, 11.29], "Si96": [10.72, 0.36, 7.96], "Si97": [0.38, 0.22, 2.14], "Si98": [9.03, 0.92, 5.64], "Si99": [1.39, 4.95, 10.96], "Si100": [10.34, 7.39, 5.42], "Si101": [8.78, 5.3, 10.76], "Si102": [3.14, 4.48, 7.02], "Si103": [9.96, 2.28, 3.25], "Si104": [7.15, 10.2, -0.09], "Si105": [4.07, 10.05, -0.21], "Si106": [6.72, 8.21, 1.81], "Si107": [4.5, 8.25, 3.76], "Si108": [7.47, 1.9, 1.4], "Si109": [3.61, 3.38, 9.73], "Si110": [6.37, 1.56, 6.84], "F111": [1.24, 10.48, 10.4]}}, "gap_in_hse06_ev": 4.3, "gap_in_r2scan_ev": 3.34, "levels": [{"charges": "0/−1", "above_valence_edge_in_hse06_ev": 1.17, "below_conduction_edge_in_hse06_ev": 3.13, "above_valence_edge_in_r2scan_ev": 0.6, "notes_on_hse06": ["Here a carrier lies mainly on the film's atoms beyond the defect's first neighbours at charge 0, in a trap that the film has anyway or that the defect made."]}], "states_in_hse06": [{"charge": "0", "unpaired_electrons": 1, "carriers": "some trapped elsewhere in the film", "lowest_of_the_charges_tried_at_fermi_levels": "below 1.17 eV", "formation_energy_in_hse06_ev": -2.49, "formation_energy_in_r2scan_ev": -2.81, "bonds_of_the_added_F": "Hf at 2.07, Hf at 2.31 Å", "atoms_with_most_spin": [{"atom": "N26", "spin": 0.83, "from_the_added_atom_angstrom": 5.3, "bonds": "Si at 1.75, Hf at 2.20, Hf at 2.33 Å"}], "unpaired_electrons_tried_in_either_method": [1], "starts": {"HSE06": 2, "r²SCAN": 14}, "largest_force_ev_per_angstrom": 0.032, "relaxed_positions_of_atoms_that_moved_over_0.15_angstrom": {"Hf1": [10.07, 8.33, 0.57], "Hf19": [6.59, 7.37, 9.99], "O63": [3.61, 8.52, 0.15], "O67": [8.71, 6.32, 9.45], "O72": [10.84, 7.92, 10.15], "O83": [10.09, 10.22, 1.23], "F111": [0.92, 9.36, 11.81]}}, {"charge": "−1", "unpaired_electrons": 0, "lowest_of_the_charges_tried_at_fermi_levels": "above 1.17 eV", "formation_energy_in_hse06_ev": -1.32, "formation_energy_in_r2scan_ev": -2.21, "correction_included_in_hse06_ev": 0.07, "bonds_of_the_added_F": "Hf at 2.07, Hf at 2.36 Å", "unpaired_electrons_tried_in_either_method": [0], "starts": {"HSE06": 1, "r²SCAN": 9}, "largest_force_ev_per_angstrom": 0.02, "relaxed_positions_of_atoms_that_moved_over_0.15_angstrom": {"Hf1": [10.0, 8.34, 0.61], "O63": [3.52, 8.58, 0.19], "O67": [8.8, 6.26, 9.39], "O72": [10.78, 7.95, 10.19], "O83": [10.06, 10.24, 1.26], "F111": [0.88, 9.41, 11.83]}}]}